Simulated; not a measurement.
{"formula": "KTl2In3Cl6", "space_group": "C2/m", "property": "effective masses", "method": {"name": "r²SCAN+rVV10 without spin–orbit coupling or phonons, as the bare bands' conductivity masses, averaged over each edge's carriers at 300 K", "program": "The DFT code and BoltzTraP2 26.3.1", "known_error": "In our tests against HSE06 with spin–orbit coupling, r²SCAN's mean masses were 8% off for the electrons of 12 semiconductors and 13% off for the holes of nine, which were mostly too light."}, "notes": ["A carrier's mass is the harmonic mean over directions.", "The distance to the next band is the least at one k-point, among the states within 0.1 eV of the edge.", "Spin–orbit coupling on its heavy atoms can change the masses markedly.", "Coordinates of k are in the reciprocal axes of the conventional cell.", "The remaining notes are on the crystal's structure and ground state.", "Without spin–orbit coupling, the gap in r²SCAN+rVV10 of a halide of Tl or Pb is typically about 10% too narrow.", "With spin–orbit coupling a gap in r²SCAN+rVV10 is usually too narrow, so it needn't be nearer the real one than the gap without."], "values": {"electron_mass_mₑ": 0.42, "electron_masses_by_direction_mₑ": {"along b": 0.38, "at 4° from c": 0.42, "at 4° from the normal to the bc plane": 0.46}, "electron_density_of_states_mass_mₑ": 0.75, "effective_density_of_conduction_states_at_300_K_per_cm3": 1.6e+19, "conduction_bottom_at": "zone-boundary point k = (0.5, 0.5, −0.5)", "distance_to_the_next_conduction_band_eV": 0.92, "hole_mass_mₑ": 0.86, "hole_masses_by_direction_mₑ": {"at 7° from [10−1]": 0.54, "at 7° from [101]": 0.88, "along b": 2.0}, "hole_density_of_states_mass_mₑ": 1.8, "effective_density_of_valence_states_at_300_K_per_cm3": 6e+19, "valence_top_at": "zone-boundary point k = (0, 1, 0)", "distance_to_the_next_valence_band_eV": 0.21}, "structure": {"cell": {"a": 7.784, "b": 13.283, "c": 7.741, "beta": 108.87}, "sites": [["K", "2a", 0, 0, 0], ["Tl", "4g", 0, 0.3348, 0], ["In", "2d", 0, 0.5, 0.5], ["In", "4h", 0, 0.1687, 0.5], ["Cl", "4i", 0.2326, 0, 0.7386], ["Cl", "8j", 0.2399, 0.1617, 0.2409]], "relaxed_in": "r²SCAN+rVV10", "starting_structure": "a calculated one from the Alexandria database"}, "ground_state": {"method": "r²SCAN+rVV10", "program": "dft", "energy_above_hull_meV_per_atom": 85, "magnetic_order": "none"}, "notes_on_the_results": {"notes": ["The valence band comes within 0.02 eV of its top at the zone-boundary point k = (0.5, 0.5, −0.5) too."]}, "run_times": {"this_property": ["r²SCAN+rVV10 single point with band energies, 6 runs (12 atoms, 3×3×3 k-mesh): from 6 s (bands at 52 k-points) to 18 s (bands at 320 k-points) on 16 vCPUs (Intel Xeon), summing to 77 s.", "BoltzTraP2, band interpolation and Boltzmann transport (12 atoms, 4 bands, 626 irreducible k-points): 18 s on 4 vCPUs (AMD EPYC).", "Together these used 22 vCPU-minutes."]}}